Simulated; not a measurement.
{"formula": "MgS", "space_group": "Fm-3m", "property": "barrier to an ion's migration", "of": {"ion": "S", "charge": -2, "mechanism": "vacancy", "path": "the easiest"}, "method": {"name": "HSE06 in a supercell, on paths from nudged elastic bands in the learned potential PET-MAD", "program": "The DFT code, with UPET 0.3.1 and ASE 3.30 for the paths", "known_error": "In our tests on 21 barriers of charged defects in insulators, nearly all of them vacancies, HSE06 missed the measured one by 0.16 eV on average and was too low in 17, where r²SCAN missed by 0.13 eV."}, "notes": ["The barrier is the least energy, above the lowest form of one isolated vacancy, at which the hops that were found join into an endless path. The energy to make the vacancy, its binding to other defects, and zero-point motion are left out.", "The potential's own values and the size corrections come from structures that the learned potential PET-MAD relaxed and DFT didn't. The potential was trained on r²SCAN, and has no notion of charge.", "Each energy has its own size correction, for the strain between the defect and its periodic copies, which the potential finds in a cell of 324 atoms. By a sum over point charges, the charge's interaction with its copies makes the barrier too high by about 0.9 eV divided by the static permittivity, which wasn't calculated.", "HSE06 samples the supercell's whole zone with one special k-point.", "Fixed settings of the search for hops, unless a run says otherwise: BFGS relaxes the defect's forms to 0.015 eV/Å or for 150 steps, whichever comes first. A band starts with 5 to 9 images between its ends, and has springs of 1 eV/Å² and the improved tangent. FIRE moves it to 0.3 eV/Å or for 25 steps, and then, with its top image climbing and looser limits for the others, to 0.04 eV/Å or for 80 steps. A band that passes a resting place is split there. A top image that hasn't settled is then moved on its own, by BFGS. A hop is given up if its ends relax to other places, if over 0.12 eV/Å is left on its top image, or if an atom jumps over 2.2 Å between images. In a larger cell BFGS relaxes each form and saddle to 0.01 eV/Å or for 110 steps, with a saddle kept from moving along its band. Any band still running 120 minutes into the search is stopped, and so is any relaxation at 180 minutes.", "Fixed settings of DFT's correction of a hop: it takes up to 10 quasi-Newton steps, which start from the potential's force constants and move no atom over 0.2 Å. They end once the next is predicted to change the energy by under 0.02 eV, or 0.06 after the last that is allowed, and that change is added. A saddle whose first forces reach 0.15 eV/Å (rms) is also tested by a step off it, if any step is left. HSE06 takes its own such steps after the semilocal functional's, from that one's geometry and force constants wherever it has settled the cell.", "The remaining notes are on the crystal's structure and ground state.", "The gap in r²SCAN is typically 20 to 30% too narrow, by our tests."], "caution": "Some of these results are doubtful; see the notes after them.", "values": {"barrier_eV": 1.72, "path_crosses_the_crystal": "in all three directions", "hops_calculated_in_DFT": [{"between": "two S sites", "length_Å": 3.68, "direction": "along ⟨110⟩", "saddle_above_the_lowest_form_eV": 1.72}], "neighbours_of_the_moving_ion": {"at_the_limiting_saddle": "2 Mg at 2.30 Å, 2 more Mg at 2.81 Å and 4 S at 3.21 to 3.58 Å", "nearest_other_atom_there": "Mg at 3.54 Å", "nearest_Mg_there_had_they_not_moved": "1.87 Å", "nearest_Mg_when_it_is_on_its_lattice_site": "6 at 2.60 Å"}, "size_correction_in_the_barrier_eV": -0.08, "by_the_learned_potential_alone": {"barrier_eV": 1.94, "energies_along_the_limiting_hop_without_size_correction_eV": [0.0, 0.3, 1.0, 1.73, 2.02, 1.78, 1.07, 0.33, 0.0], "limiting_hop_bows_by_Å": 0.3}}, "structure": {"cell": {"a": 5.204}, "sites": [["Mg", "4a", 0, 0, 0], ["S", "4b", 0.5, 0.5, 0.5]], "relaxed_in": "r²SCAN", "starting_structure": "a measured one from the Crystallography Open Database"}, "ground_state": {"method": "r²SCAN", "program": "dft", "energy_above_hull_meV_per_atom": 0, "magnetic_order": "none"}, "notes_on_the_results": {"notes": ["The supercell has 54 atoms and repeats every 11.0 Å, with the crystal's lattice held. The vacancy is made by removing S²⁻, against a uniform background charge, so no polaron goes with it. The lattice is r²SCAN's, and HSE06's own could give another barrier. The potential has no notion of charge, so its own energies may be those of another charge.", "For comparison, r²SCAN by the DFT code puts the limiting saddle 1.79 eV above the same form of the vacancy, with the same correction for the cell's size, where HSE06 has 1.72. The semilocal functional's forces were already small for the vacancy, which it left as the potential had relaxed it.", "On the vacancy as the potential had relaxed it, HSE06 found forces of 0.08 eV/Å (rms), and took 1 step, which moved atoms by up to 0.04 Å. On the saddle as r²SCAN had relaxed it, HSE06 found forces of 0.02 eV/Å (rms), so small that the gain from relaxing was only estimated.", "In the supercell the potential has 2.02 eV for the saddle that limits its own easiest path, and on the same structures, with no atom moved, a second potential, PET-OMat, has 2.03 eV.", "The search follows a limited number of forms and hops, and can miss a lower path. Of 2 candidate hops, 1 was followed to a saddle.", "The remaining notes are on the crystal's structure and ground state.", "Learned potentials relaxed some other structures of this formula and put them higher, and DFT didn't calculate them, so one may still be lower."]}, "run_times": {"this_property": ["HSE06 single point, 4 runs: from 7 s (2 atoms, 5×5×5 k-mesh) to 30 s (53 atoms, 1 k-point, charged cell) on 16 vCPUs, summing to 83 s.", "r²SCAN single point, 4 runs: from 4 s (2 atoms, 5×5×5 k-mesh) to 28 s (53 atoms, 1 k-point, charged cell) on 4 vCPUs, summing to 55 s.", "The learned potential PET-MAD, relaxations and nudged elastic bands for a vacancy's hops (53 atoms, at least 1 path, minima and saddles relaxed again with 323 atoms): 46 s on 16 vCPUs (Intel Xeon).", "The learned potential PET-MAD, finite-difference Hessian to precondition DFT's steps, 2 runs (53 atoms): 41 to 44 s each on 4 vCPUs (AMD EPYC).", "Together these used 44 vCPU-minutes."]}}